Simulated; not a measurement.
{"fragment": "Rh(CH3C(O)CHC(CH2)O)(CO)2", "formula": "RhC7H6O4", "face": "Rh(111)", "about": "Part of a network of reactions for the thermal atomic layer deposition of Rh on itself. The slab was cut from the crystal at rev-vdW-DF2's lattice (a = 3.811 Å), and is 6.6 Å thick, with its lowest 50% of atoms held. In rev-vdW-DF2's tests of this slab with Cl, CO and an adatom, a finer k-mesh than the energies' moved an energy of adsorption by up to 0.01 eV (0.6%), a wider cell (where the site was the same) by 0.04 eV (2.1%), and more held layers by 0.06 eV (3.0%), where the percentages are of those energies' mean size. The clean slab has no moment in rev-vdW-DF2, but r²SCAN+rVV10 has a magnetic state that is 3 meV an atom lower, which isn't used.", "method": "Plane-wave PAW DFT. rev-vdW-DF2 made the structures and vibrations, from starts that learned potentials proposed, and r²SCAN+rVV10, optB88-vdW and RPBE are single points on those structures. optB88-vdW is close kin to rev-vdW-DF2, so their agreement shows little, and RPBE has no dispersion, so it binds large fragments too weakly. A star marks what is adsorbed. Each fragment is alone in its cell on a clean face, where a film that grows is crowded and rough. Energies are electronic, with no zero-point energy unless they say so. The slab is Rh100, with its lowest 50 atoms held, in a cell of 1.57 nm² by 25 Å, with a dipole correction. Its k-mesh is 2×2 shifted for structures and 3×3 for energies, which are extrapolated from a Gaussian smearing of 0.2 eV. Each energy had a search for lower electronic states. rev-vdW-DF2's also tested for a magnet, and the other methods have spin only where it found one. Free molecules and solids were relaxed in rev-vdW-DF2 too, in cells and meshes of their own, and each method has one cutoff for them and the slab. Atoms count as bonded within 1.22 times the sum of their covalent radii plus 0.1 Å, and hollows of different stacking aren't told apart. Wavenumbers are with the slab held still, so by the reduced mass the stretch of a bond to one of its atoms is too low, by up to about half where that atom is much the lighter.", "search": "The learned potential PET-MAD relaxed 64 starts, which were made by docking it at random sites. It then tried 32 changes to the lowest. Another learned potential relaxed 96 more starts. DFT relaxed 4 of the proposed structures.", "known_errors": ["Against 9 binding energies of H, O and small molecules on Ru, Rh and Ir, derived from measurements, the mean absolute error was 0.33 eV (29% of the mean size) in rev-vdW-DF2, 0.49 (43%) in r²SCAN+rVV10, 0.33 (29%) in optB88-vdW and 0.29 (25%) in RPBE. In rev-vdW-DF2, all of them were too strong. RPBE's error is mostly that of NH₃ and two alkanes, which it binds too weakly or not at all. In rev-vdW-DF2, 7 differences between them of over 0.2 eV (0.61 on average) were 25% off, and 100% had the right sign. So rev-vdW-DF2 missed our pass mark (0.2 eV and 25%, with differences under 50% off and 85% right in sign). Trends between faces are barely tested. No measured case had a halogen, a precursor or a large ligand, or was on Mo or a compound.", "In all 26 whole reactions that were checked against tabulated enthalpies (of metal halides, carbonyls and RuO₄), all four methods put the way from the gaseous precursor to the film too far uphill, by a mean 1.6 to 1.9 eV a molecule (47% to 57% of the mean size). Their spread doesn't show this error, and how it's shared among the steps is unknown.", "A random 75 early fragments were searched again, about three times as hard and from another seed. In rev-vdW-DF2 that found a state over 0.1 eV lower (3% of a mean formation energy) in 6 of them, by at most 0.8 eV. The larger ones among them had had about 50 to 65 starts on PET-MAD, where later ones have 112."], "first_starts_that_became_something_else_on_PET-MAD": {"Rh(CH3C(O)CC(CH2)O)(CO)2* + H*": 2, "Rh(CH3C(O)CHC(CH2)O)(CO)* + CO*": 1}, "formation_energy_eV": {"reaction": "Rh(solid) + 7 CH4(g) + 4 H2O(g) → Rh(CH3C(O)CHC(CH2)O)(CO)2* + 15 H2(g)", "rev-vdW-DF2": 6.54, "r²SCAN+rVV10": 7.11, "optB88-vdW": 6.17, "RPBE": 9.79, "range": "3.62 eV, 49% of their mean size (0.94 eV without RPBE)", "signs": "agree"}, "in_rev-vdW-DF2": {"bonded": "Rh to 3 Rh; C to 1 Rh (×4); O to 1 Rh", "bonds_to_the_slab_Å": {"Rh1–Rh(s)": [2.52, 2.67, 2.94], "C2–Rh(s)": [2.12], "O6–Rh(s)": [2.19], "C7–Rh(s)": [2.2], "C15–Rh(s)": [1.94], "C17–Rh(s)": [1.99]}, "own_bonds_Å": {"C2–C5": 1.46, "Rh1–O6": 2.25, "C5–O6": 1.32, "C5–C7": 1.45, "C7–C9": 1.46, "C9–C10": 1.5, "Rh1–O14": 2.08, "C9–O14": 1.27, "Rh1–C15": 2.03, "C15–O16": 1.18, "Rh1–C17": 2.02, "C17–O18": 1.18}, "bader_charge_e": -0.51, "bader_charges_e": {"Rh1": 0.61, "C2": -0.1, "C5": 0.63, "O6": -1.05, "C7": -0.11, "C9": 0.82, "C10": 0.01, "O14": -1.08, "C15": 0.84, "O16": -1.08, "C17": 0.83, "O18": -1.07}, "work_function_eV": {"clean": 5.42, "with_it": 5.11}, "d_band_centre_of_the_bonded_atoms_when_clean_eV": -1.77, "largest_move_of_a_slab_atom_Å": 0.26, "wavenumbers_cm-1": "51 57 68 85 89 93 130 144 156 177 208 214 230 253 258 301 358 379 385 400 409 414 429 458 491 541 551 623 658 699 819 883 922 941 976 995 1011 1155 1204 1305 1337 1380 1399 1410 1423 1487 1783 1814 2930 2982 3000 3026 3047 3062", "poses_and_their_eV_above_it_on_the_structures_mesh": [["Rh to 3 Rh; C to 1 Rh (×4); O to 1 Rh", 0.0], ["Rh to 3 Rh; C to 1 Rh (×5); O to 1 Rh", 0.03], ["Rh to 3 Rh; C to 1 Rh (×4)", 0.05]], "structure_Å": "Rh1 0.00 0.00 2.18; C2 3.36 3.04 2.20; H3 4.15 2.35 2.55; H4 3.43 4.04 2.65; C5 2.03 2.44 2.22; O6 1.95 1.12 2.19; C7 0.86 3.29 2.34; H8 1.10 4.34 2.57; C9 -0.41 2.88 2.91; C10 -1.30 3.96 3.46; H11 -1.14 4.92 2.95; H12 -2.35 3.66 3.39; H13 -1.06 4.09 4.53; O14 -0.81 1.69 3.09; C15 1.11 -1.70 2.05; O16 1.53 -2.33 2.96; C17 -1.75 -1.00 2.21; O18 -2.44 -1.26 3.13; Rh(s) -1.77 -1.33 0.25; Rh(s) -0.46 1.01 -0.08; Rh(s) 0.95 -1.43 0.14; Rh(s) 3.62 3.31 0.11; Rh(s) 2.28 0.95 0.03; Rh(s) 0.88 3.34 0.14"}, "run_times": ["a search for a fragment's poses with the learned potential PET-MAD (118 atoms): 609 s on 16 vCPUs (AMD EPYC).", "relaxations with a learned potential, and not DFT (118 atoms): 31 s on one shared H100.", "rev-vdW-DF2 relaxation of a slab, 5 runs (100 to 118 atoms): 59 to 558 s each on 16 vCPUs (AMD EPYC).", "rev-vdW-DF2 single point on a slab, with a search for lower electronic states, 4 runs (100 to 118 atoms): 37 to 838 s each on 16 vCPUs (AMD EPYC).", "r²SCAN+rVV10 single point on a slab, with a search for lower electronic states, 2 runs (100 to 118 atoms): 352 to 382 s each on 16 vCPUs (AMD EPYC).", "optB88-vdW single point on a slab, with a search for lower electronic states, 2 runs (100 to 118 atoms): 75 to 116 s each on 16 vCPUs (AMD EPYC).", "RPBE single point on a slab, with a search for lower electronic states, 2 runs (100 to 118 atoms): 57 to 93 s each on 16 vCPUs (AMD EPYC).", "rev-vdW-DF2 force constants of an adsorbate by finite differences in the DFT code, 3 runs (118 atoms): 1,130 to 1,403 s each on 16 vCPUs (AMD EPYC)."]}